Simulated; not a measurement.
{"formula": "LaB3O6", "space_group": "C2/c", "property": "point defect", "of": {"defect": "Zr on La's site"}, "method": {"name": "r²SCAN supercell at one k-point, searched from several starting structures in PBEsol, corrected for its size, and set against HSE06's band edges", "program": "VASP 6.6.1, with our DFT code for the band edges and the permittivity, and pydefect 0.10.1 for the correction", "known_error": "Twenty donors' levels were 0.15 eV from measured ones on average, but the seven deeper than 0.1 eV were 0.4 off and the worst 1.4; formation energies were 0.5 eV off for Schottky and Frenkel pairs, nearly all in halides, and a like calculation of neutral oxygen vacancies was 0.8 eV off."}, "notes": ["Charges from +1 to −1 were calculated, in a supercell of 80 atoms whose images lie 9.9 Å apart. There, at one mean-value k-point, away from Γ, VASP relaxed twelve defect structures with PBEsol, and then, with r²SCAN, the best at each charge that the defect held. A relaxation stops, often at its first step in the second functional, once it is predicted to gain under 4 meV more in the first or 8 meV in the second, and that gain is counted. One that runs out of steps may have up to 50 meV left. The size correction (after Kumagai and Oba) uses a static permittivity of 8.1 to 9.5 by axis.", "Each charge's spin was chosen at a k-point that splits degenerate levels, and in PBEsol unless another came close there, so a higher one may be the true one. Only the nearest neighbours are listed, so longer bonds may be left out.", "The remaining notes are on the crystal's structure and ground state.", "The gap in r²SCAN is typically 20 to 30% too narrow, by our tests."], "caution": "Some of these results are doubtful; see the notes after them.", "structure": {"cell": {"a": 9.943, "b": 8.177, "c": 6.515, "beta": 127.09}, "sites": [["La", "4e", 0, 0.1994, 0.25], ["B", "4e", 0, 0.7784, 0.25], ["B", "8f", 0.2264, 0.4304, 0.08], ["O", "8f", 0.1029, 0.3123, 0.9893], ["O", "8f", 0.1062, 0.1142, 0.7163], ["O", "8f", 0.2012, 0.4162, 0.4957]], "relaxed_in": "r²SCAN", "starting_structure": "a measured one from the Crystallography Open Database"}, "values": {"stable_charges": null, "transition_levels": null, "formation_energy_with_fermi_level_at_valence_band_top_eV": null, "formation_energy_with_fermi_level_in_mid_gap_eV": null}, "ground_state": {"method": "r²SCAN", "program": "our DFT code", "energy_above_hull_meV_per_atom": 7, "magnetic_order": "none"}, "notes_on_the_results": {"notes": ["The band edges are HSE06's, by our DFT code, 7.4 eV apart. Aligned by the mean electrostatic potential, HSE06's valence-band top lies 0.85 eV below r²SCAN's, and its conduction-band bottom 1.03 eV above r²SCAN's, whose gap is 5.52 eV with the supercell's settings. Unless it is said below, a deep level stays put while those edges move, so its depth changes by that edge's shift.", "The defect's levels aren't settled, since at a charge of −1 a run didn't finish or didn't settle.", "The study goes on without counting those runs of the defect, so none of the numbers below is settled. As the Fermi level rises through the gap, the defect's charge goes from +1 to 0, then −1. (+1/0) lies 4.66 eV above the valence-band top and 2.73 eV below the conduction-band bottom. (0/−1) lies 6.06 eV above the valence-band top and 1.33 eV below the conduction-band bottom. A missing state could only deepen the donor level.", "At a charge of +1, it has 8 O at 2.11 to 2.46 Å, where La had 10 O at 2.42 to 2.83 Å (of which 2 O are now 3.26 to 3.30 Å away), and lies 0.3 Å off the site. At a charge of 0, with one unpaired electron and 92% of the atoms' spin on one Zr, it has 7 O at 2.17 to 2.47 Å, where La had 10 O at 2.42 to 2.83 Å (of which 3 O are now 3.04 to 3.29 Å away), and lies 0.3 Å off the site. At a charge of −1, with two unpaired electrons and 86% of the atoms' spin on one Zr, it has 7 O at 2.24 to 2.58 Å, where La had 10 O at 2.42 to 2.83 Å (of which 3 O are now 3.15 to 3.36 Å away), and lies 0.4 Å off the site.", "Formation energy, not settled: 1.79 eV with the Fermi level in mid-gap (−1.90 eV at the valence-band top and 1.42 eV at the conduction-band bottom), under the conditions of growth that favour the defect most, with chemical potentials, counted from the elements at 0 K, of −2.76 eV for Zr and −3.80 eV for La, in equilibrium with solid LaBO₃ from the Materials Project, solid La₄B₁₄O₂₇ from the Materials Project, solid ZrB₂ from the Materials Project and solid ZrO₂ from the Materials Project. Where the energy is below zero, the defect would form until it had moved the Fermi level. These energies put the crystal 7 meV per atom above its competing phases of other formulas, which is within the functional's error, so it is taken as level with them, which narrows the chemical potentials' range or fixes them.", "At a charge of 0 the defect can capture a hole from the valence-band top, which frees 4.66 eV. Its luminescence isn't settled, since its levels aren't, so these numbers are only for information. The atoms then move, by 4.4 amu^½ Å in mass-weighted distance, and give 1.10 eV to phonons, so the emission peaks at 3.56 eV. Of that relaxation, 0.45 eV is the correction for the cell's size, mostly for the ions' polarisation beyond it. The motion and its forces are only those within the cell. By the forces that set off that motion, the phonons' mean energy is 86 meV, and so the Huang–Rhys factor is 13. That makes the band 0.72 eV wide at half its height in the cold, and 0.75 eV at 300 K. The two states' parabolas cross 2.9 eV up, which is the classical barrier to capture without light. Any error in HSE06's gap passes into these energies.", "At a charge of −1 at least one starting structure didn't settle, or rearranged the whole cell, and is left out. Where Zr has a partly filled d or f shell, its levels are less sure, since r²SCAN misplaces such a shell. Much of the conduction-band bottom lies on La, whose 4f levels r²SCAN misplaces, so the defect's levels are less sure than usual.", "Another form of this crystal is 5 meV per atom lower, so this one may be unstable to a distortion that this supercell can't hold."]}, "run_times": {"this_property": ["Our DFT code, r²SCAN single point (20 atoms, 48 k-points): 12 s on 4 vCPUs (AMD EPYC).", "Our DFT code, HSE06 single point with band energies (20 atoms, 3×3×3 k-mesh, bands at 2 k-points): 50 s on 16 vCPUs (AMD EPYC).", "Our DFT code, r²SCAN single point with band energies (20 atoms, 100 k-points, bands at 4 k-points): 13 s on 4 vCPUs (AMD EPYC).", "Our DFT code, r²SCAN DFPT Γ-point phonons, permittivity and Born charges with their ground state (20 atoms, 48 k-points, further k-points of its own for the field's response): 25 s on 16 vCPUs (AMD EPYC).", "pydefect, finite-size charge corrections, 12 runs: 2 s each on 4 vCPUs (AMD EPYC), summing to 24 s.", "Its runs, timed or not, include those on the perfect crystal, and any on an element, but not those behind its hull of competing phases."]}}